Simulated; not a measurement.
{"formula": "NiZn7", "space_group": "Fm-3m", "property": "optical response and colour of a metal", "method": {"name": "r²SCAN", "program": "dft", "known_error": "In our tests on 21 metals, its reflectance near 633 nm missed the measured one by 4 percentage points in the median, but by 19 to 28 in copper, TiN and AuAl₂, and in an earlier test by 38 in VN."}, "notes": ["The spectrum is that of independent particles, without local fields or spin–orbit coupling. The free electrons' damping isn't calculated, but taken as 0.1 eV. The transitions between bands are smeared by 0.1 eV, and their lifetimes, which would smooth peaks and dips, are left out.", "A reflectance is a flat surface's at normal incidence, and the colour is that of its mirror reflection in daylight. They and ε are means over polarisations. The film is free-standing and has that mean ε, and the sunlight is AM1.5G. The sphere is far smaller than the wavelength, and a value for a range is a mean over photon energy. The dip is the lowest clear local minimum from 390 to 750 nm, and its place is only rough.", "The lowest plasmon is taken as the first energy at which ε₁ rises through zero with an ε₂ under 2, or under 5 if that zero is sharp. The strongest peak of energy loss can lie far higher. Over 8 eV ε₁ often grazes zero, so the plasmon can be many eV wide, and another zero could have counted. Its energy hasn't been tested against measurement."], "structure": {"cell": {"a": 7.508}, "sites": [["Ni", "4a", 0, 0, 0], ["Zn", "4b", 0.5, 0.5, 0.5], ["Zn", "24d", 0, 0.25, 0.25]], "relaxed_in": "r²SCAN", "starting_structure": "a calculated one from the Alexandria database"}, "values": {"unscreened_plasma_energy_of_free_electrons_eV": 7.9, "lowest_plasmon_eV": 12.78, "interband_onset_eV": null, "reflectance_percent": {"450 nm": 63, "550 nm": 64, "633 nm": 72, "650 nm": 73}, "permittivity_at_633_nm": {"ε1": -17, "ε2": 22}, "dip_in_reflectance": {"wavelength_nm": 490, "reflectance_percent": 59}, "interband_ε2": {"0.5 eV": 44, "0.75 eV": 20, "1 eV": 23, "1.25 eV": 33, "1.5 eV": 34, "2 eV": 20, "3 eV": 20, "5 eV": 4.3}, "plasmonic_quality_−ε1/ε2_at_633_nm": 0.77, "colour_CIELAB": {"L*": 85, "a*": 5, "b*": 2, "C*": 6}, "sunlight_absorbed_by_an_opaque_piece_percent": 27, "daylight_through_a_10_nm_film_percent": 20, "absorption_of_a_small_sphere_in_water_um2_per_um3": {"400 to 700 nm": 11, "700 to 1350 nm": 3.2}, "mean_interband_ε2_from_800_to_2500_nm": 29}, "ground_state": {"method": "r²SCAN", "program": "dft", "energy_above_hull_meV_per_atom": 75, "magnetic_order": "none"}, "notes_on_the_results": {"notes": ["With the transitions between bands, the lowest plasmon lies at 12.78 eV, where the mean ε₁ rises through zero and ε₂, with the free electrons' part, is 0.93.", "Up to 8 eV, the mean ε₂ of the transitions between bands has local peaks of 35 at 1.4 eV and 25 at 2.8 eV. It is already over 1 at 0.3 eV, the lowest energy that is looked at, so no onset is given. A clear window, in which it stays under 1 just above the plasmon, is looked for only where the plasmon lies under 5 eV.", "Between 0.5 and 5 eV, a small sphere of it in water absorbs with its most prominent peak at 2.44 eV, where its cross-section for each volume is 13 μm² per μm³ and ε is −6.0 + 19i. By 5 eV that cross-section has risen further, to 70. The sphere's plasmon needs ε₁ near −3.5 and a small ε₂."]}, "run_times": {"this_property": ["r²SCAN single point with independent-particle optics (8 atoms, 8×8×8 k-mesh, 92 bands, k·p interpolation between the k-points): 65 s on 4 vCPUs (Intel Xeon)."]}}